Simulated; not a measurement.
{"formula": "NaPbScF6", "space_group": "P-31c", "property": "relaxed structure and formation energy", "method": {"name": "r²SCAN", "program": "dft", "known_error": "On oxides and halides in our tests, it missed measured formation enthalpies by 0.07 eV per atom and volumes by 1% on average. Its competing phases and elements may have used any of our builds. Put on one zero, their energies agreed within 0.13 meV per atom in nine of ten, but about one magnetic run in fifty ended in another state."}, "notes": ["A learned potential took the relaxation's first steps, and DFT finished it. No distortion of lower symmetry was looked for, except any that an order of spins or orbitals brings, so the crystal may be unstable against one.", "The values with spin–orbit coupling rest on a further run, with no atom moved. All the others leave it out. In our tests on four compounds of Pb, formation energies lay 0.12 eV per atom below measured enthalpies on average without the coupling, and 0.03 below with it.", "The hull is built from a list of measured and predicted phases of these elements, in the same method. Most of those were relaxed by a learned potential and then loosely by DFT, which in a few left the potential's cell as it was.", "In our tests the cohesive energies of 22 transition metals missed by 0.4 eV per atom on average, and a compound carries its elements' errors in proportion.", "Without spin–orbit coupling, which lowers free atoms of Tl, Pb, Bi and Po, the cohesive energy is too high.", "The formation energy is relative to bcc Na, fcc Pb, hcp Sc (ferromagnetic in r²SCAN, unlike the real metal; the moments lower that metal by about 40 meV per Sc atom) and F₂ molecules.", "Our list of phases has no other structure of this formula, so none was compared.", "The gap of a halide in r²SCAN is typically 25 to 35% too narrow, by our tests.", "With spin–orbit coupling a gap in r²SCAN is usually too narrow, so it needn't be nearer the real one than the gap without."], "values": {"formation_energy_eV_per_atom": -3.406, "energy_above_hull_meV_per_atom": 24, "cohesive_energy_eV_per_atom": 4.87, "band_gap_eV": 5.71, "gap_is_direct": true, "least_direct_gap_eV": 5.71, "density_g_per_cm3": 4.56, "volume_Å3_per_atom": 15.75, "magnetic_order": "none", "formation_energy_with_spin_orbit_eV_per_atom": -3.362, "band_gap_with_spin_orbit_eV": 5.14, "least_direct_gap_with_spin_orbit_eV": 5.14, "dimensions_of_bonding": 3, "is_polar": false, "nearest_neighbours_Å": {"Sc–F": 2.02, "Na–F": 2.27, "Pb–F": 2.48}, "neighbours": {"Na": "6 F at 2.27 Å [NaF₆ octahedron, angles 75 to 98°]", "Pb": "6 F at 2.48 Å [PbF₆ octahedron]", "Sc": "6 F at 2.02 Å [ScF₆ octahedron]", "F": "1 Sc at 2.02 Å, 1 Na at 2.27 Å and 1 Pb at 2.48 Å"}, "shortest_distances_of_other_pairs_Å": {"Na–Sc": 3.27}, "lowest_mixture_of_other_formulas": [{"formula": "NaScF4", "space_group": "P3_1", "share_of_atoms": 0.667, "formation_energy_eV_per_atom": -3.865}, {"formula": "PbF2", "space_group": "Fm-3m", "share_of_atoms": 0.333, "formation_energy_eV_per_atom": -2.557, "structure_is_from": "the Materials Project"}], "energy_above_that_mixture_meV_per_atom": 24}, "structure": {"cell": {"a": 5.669, "c": 10.182}, "sites": [["Na", "2c", "1/3", "2/3", 0.25], ["Pb", "2b", 0, 0, 0], ["Sc", "2d", "2/3", "1/3", 0.25], ["F", "12i", 0.0333, 0.3732, 0.64]], "relaxed_in": "r²SCAN", "before_relaxation": {"source": "a calculated one from the Alexandria database", "space_group": "P-31c", "cell": {"a": 5.756, "c": 10.292}, "sites": [["Na", "2c", "1/3", "2/3", 0.25], ["Pb", "2b", 0, 0, 0], ["Sc", "2d", "2/3", "1/3", 0.25], ["F", "12i", 0.0365, 0.373, 0.6399]]}}, "notes_on_the_results": {"notes": ["Through its 6 F, Na shares edges with 3 Sc, and corners with 6 Pb. Through its 6 F, Pb shares corners with 6 Na and 6 Sc. Through its 6 F, Sc shares edges with 3 Na, and corners with 6 Pb.", "No moments survive from a start with parallel spins.", "The band gap is direct, at Γ."]}, "run_times": {"relaxation_and_ground_state": ["The learned potential PET-MAD, first guess at the structure, which DFT may not use (18 atoms): 12 s on 4 vCPUs (AMD EPYC).", "r²SCAN single point, 3 runs (18 atoms): from 9 s (32 k-points) to 27 s (196 k-points) on 4 vCPUs (Intel Xeon), summing to 54 s.", "r²SCAN relaxation (18 atoms, 48 k-points, 7 steps): 27 s on 4 vCPUs (Intel Xeon).", "r²SCAN single point with band energies, 2 runs (18 atoms, 48 k-points): 13 s (bands at 3 k-points) and 22 s (bands at 35 k-points) on 4 vCPUs (Intel Xeon).", "r²SCAN+SOC single point with band energies, 2 runs (18 atoms, 32 k-points): 6 s (with a search for the band edges over many further k-points) and 11 s (bands at 7 k-points) on 16 vCPUs.", "Together these used 13 vCPU-minutes."]}}